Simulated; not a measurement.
{"formula": "C6H6FeN3O2S", "space_group": "P-1", "property": "electric field gradients and quadrupole couplings", "method": {"name": "r²SCAN+rVV10", "program": "dft", "known_error": "In our tests on 74 crystals, 83 quadrupole couplings of various elements lay typically 10% from the measured ones, and within 25% four times in five, though small ones can be far off."}, "notes": ["The gradients are for atoms at rest. Vzz is the tensor's principal value of largest size. A coupling is the size of eQVzz/h, for the isotope's tabulated quadrupole moment Q (Stone, IAEA, INDC(NDS)-0833, 2021). A site's number counts its element's sites in the structure's order.", "Our tests had no ²H, and no ¹⁴N in a molecule. Where water or a CH₃, NH₃ or NH₄ group turns, a measured coupling is an average, and can be far smaller."], "caution": "Some of these results are doubtful; see the notes after them.", "values": {"sites": {"Fe": {"Vzz_1e21_V_per_m2": 4.86, "asymmetry": 0.49}, "C1": {"Vzz_1e21_V_per_m2": -2.17, "asymmetry": 0.4}, "C2": {"Vzz_1e21_V_per_m2": 0.8, "asymmetry": 0.14}, "C3": {"Vzz_1e21_V_per_m2": 3.17, "asymmetry": 0.63}, "C4": {"Vzz_1e21_V_per_m2": 3.99, "asymmetry": 0.07}, "C5": {"Vzz_1e21_V_per_m2": 2.7, "asymmetry": 0.16}, "C6": {"Vzz_1e21_V_per_m2": 2.42, "asymmetry": 0.25}, "O1": {"Vzz_1e21_V_per_m2": 9.0, "asymmetry": 0.21, "isotope": "17O", "quadrupole_coupling_size_MHz": 5.57, "highest_NQR_line_MHz": 1.66}, "O2": {"Vzz_1e21_V_per_m2": 9.32, "asymmetry": 0.2, "isotope": "17O", "quadrupole_coupling_size_MHz": 5.77, "highest_NQR_line_MHz": 1.72}, "N1": {"Vzz_1e21_V_per_m2": -2.39, "asymmetry": 0.35, "Vzz_axis": "towards a neighbouring O", "isotope": "14N", "quadrupole_coupling_size_MHz": 1.18, "highest_NQR_line_MHz": 0.989}, "N2": {"Vzz_1e21_V_per_m2": -9.19, "asymmetry": 0.11, "Vzz_axis": "at 59° to its shortest bond (to C)", "isotope": "14N", "quadrupole_coupling_size_MHz": 4.54, "highest_NQR_line_MHz": 3.53}, "N3": {"Vzz_1e21_V_per_m2": -2.2, "asymmetry": 0.58, "Vzz_axis": "towards a neighbouring O", "isotope": "14N", "quadrupole_coupling_size_MHz": 1.09, "highest_NQR_line_MHz": 0.972}, "H1": {"Vzz_1e21_V_per_m2": 2.83, "asymmetry": 0.03, "isotope": "2H", "quadrupole_coupling_size_MHz": 0.195, "highest_NQR_line_MHz": 0.148}, "H2": {"Vzz_1e21_V_per_m2": 2.71, "asymmetry": 0.04, "isotope": "2H", "quadrupole_coupling_size_MHz": 0.188, "highest_NQR_line_MHz": 0.142}, "H3": {"Vzz_1e21_V_per_m2": 2.71, "asymmetry": 0.03, "isotope": "2H", "quadrupole_coupling_size_MHz": 0.187, "highest_NQR_line_MHz": 0.142}, "H4": {"Vzz_1e21_V_per_m2": 2.87, "asymmetry": 0.06, "isotope": "2H", "quadrupole_coupling_size_MHz": 0.198, "highest_NQR_line_MHz": 0.152}, "H5": {"Vzz_1e21_V_per_m2": 2.81, "asymmetry": 0.05, "isotope": "2H", "quadrupole_coupling_size_MHz": 0.194, "highest_NQR_line_MHz": 0.148}, "H6": {"Vzz_1e21_V_per_m2": 2.98, "asymmetry": 0.06, "isotope": "2H", "quadrupole_coupling_size_MHz": 0.206, "highest_NQR_line_MHz": 0.157}, "S": {"Vzz_1e21_V_per_m2": -12.8, "asymmetry": 0.81, "isotope": "33S", "quadrupole_coupling_size_MHz": 21.5, "highest_NQR_line_MHz": 11.8}}}, "structure": {"cell": {"a": 6.343, "b": 6.827, "c": 10.463, "alpha": 73.65, "beta": 86.89, "gamma": 71.43}, "sites": [["Fe", "2i", 0.1132, 0.4719, 0.3957], ["C", "2i", 0.2749, 0.0766, 0.6834], ["C", "2i", 0.2769, 0.7486, 0.0254], ["C", "2i", 0.3581, 0.8618, 0.8983], ["C", "2i", 0.3509, 0.0423, 0.2356], ["C", "2i", 0.4189, 0.1478, 0.1152], ["C", "2i", 0.4936, 0.0728, 0.6598], ["O", "2i", 0.0925, 0.503, 0.8391], ["O", "2i", 0.4387, 0.5811, 0.65], ["N", "2i", 0.0221, 0.5177, 0.7354], ["N", "2i", 0.2074, 0.9738, 0.7975], ["N", "2i", 0.3775, 0.4442, 0.3817], ["H", "2i", 0.1964, 0.6397, 0.0065], ["H", "2i", 0.1783, 0.0472, 0.2475], ["H", "2i", 0.1524, 0.863, 0.0681], ["H", "2i", 0.3013, 0.2368, 0.0317], ["H", "2i", 0.4135, 0.6571, 0.0988], ["H", "2i", 0.4576, 0.8444, 0.4351], ["S", "2i", 0.0491, 0.2188, 0.5605]], "relaxed_in": "r²SCAN+rVV10", "starting_structure": "a measured one from the Crystallography Open Database"}, "ground_state": {"method": "r²SCAN+rVV10", "program": "dft", "energy_above_hull_meV_per_atom": 400, "magnetic_order": "none"}, "notes_on_the_results": {"notes": ["By Löwdin's projections, N1's p orbital along the axis of Vzz holds 1.13 electrons, and the two across it 1.16 each on average; N2's p orbital along the axis of Vzz holds 1.61 electrons, and the two across it 1.15 each on average; N3's p orbital along the axis of Vzz holds 1.13 electrons, and the two across it 1.18 each on average. These counts move charge from anions to cations, so they compare only between sites with like neighbours, and to about 0.03 electron. In our tests such counts followed large changes of a gradient, but not always those of about 10%.", "Where the asymmetry is near 1, Vzz's sign and axis say little.", "The remaining notes are on the crystal's structure and ground state.", "Its volume ends 5% smaller than in the measured structure from which it began. The calculation leaves out thermal and zero-point expansion.", "In our tests on crystals of molecules, so narrow a gap in r²SCAN+rVV10 was typically 40 to 50% narrower than HSE06's."]}, "run_times": {"this_property": ["r²SCAN+rVV10 single point with electric field gradients (38 atoms, 108 k-points): 24 s on 16 vCPUs (AMD EPYC).", "r²SCAN+rVV10 single point (38 atoms, 108 k-points): 27 s on 16 vCPUs (AMD EPYC).", "Together these used 14 vCPU-minutes."]}}